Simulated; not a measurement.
{"formula": "Mg2MoO4", "space_group": "P4_122", "property": "orbital make-up of the electronic states", "method": {"name": "r²SCAN+U (U = 2.7 eV on Mo), with Löwdin's projections of the states", "program": "our DFT code", "known_error": "In our tests on eleven compounds of Cr to Ni, VASP's U, which acts on other orbitals than our DFT code's, gave the d states 1 to 9 points more of the valence edge, in one made the lowest empty state another band's, and moved the d states' centre up by up to 0.4 eV and the anion's p down by up to 0.6 in the five where those were compared, while another choice of orbitals often changes a share by 10 to 60% of itself."}, "notes": ["Our DFT code projects the states on free atoms' orbitals, made orthogonal by Löwdin's method, and our own script averages over energy, so counts and shares are approximate.", "A shell's centre is the mean energy of the middle 80% of its filled states, over all its element's atoms, and its marks are the means around their 10% and 90% points. Its count includes its share of the bonds, so a formally empty shell has one too.", "What a shell has below the lowest energy that is counted, as in the 2s bands of N, O and F, is left out, so its count can be short.", "Energies are from the valence-band top, and states are counted down to −12 eV. A shell may have gaps between its marks, so its centre is a mean and needn't be a level. Weight in a distant band can pull a mark far out, and the centre too.", "The U lowers the filled states of the shell that it acts on and raises the empty ones, so these figures depend on its size.", "The shares of the highest filled and the lowest empty state are means over any states that are degenerate with them. Those within 0.3 eV can differ, since a flatter band nearby can outweigh that state.", "The rest of the states lies in shells that aren't named, such as most elements' outer s, or in no orbital, as between the atoms. Most metals' empty p shells aren't projected on, so their neighbours' counts and shares take in part of that weight.", "The remaining notes are on the crystal's structure and ground state.", "A non-collinear magnetic order, of which none was calculated, may be lower.", "The gap in r²SCAN+U may be too narrow, but a U on Mo or W can also open a gap in a crystal that is really a metal.", "r²SCAN+U can choose the wrong magnetic order, or give one to a crystal that really has none."], "caution": "The crystal's structure or ground state is in some doubt; see the notes after the results.", "values": {"filled_shells": {"Mo 4d": {"electrons_per_atom": 3.7, "centre_eV": -3.62, "lower_mark_eV": -6.1, "upper_mark_eV": -0.1}, "O 2p": {"electrons_per_atom": 5.2, "centre_eV": -3.46, "lower_mark_eV": -5.4, "upper_mark_eV": -1.9}}, "shares_within_0.3_eV_of_the_valence_band_top_percent": {"Mo 4d": 53, "O 2p": 43, "the rest": 5}, "shares_within_0.3_eV_of_the_conduction_band_bottom_percent": {"Mo 4d": 72, "O 2p": 23, "the rest": 5}, "shares_of_the_highest_filled_state_percent": {"Mo 4d": 50, "O 2p": 47, "the rest": 3}, "shares_of_the_lowest_empty_state_percent": {"Mo 4d": 73, "O 2p": 21, "the rest": 6}}, "structure": {"cell": {"a": 6.028, "c": 8.674}, "sites": [["Mg", "4a", 0, 0.2457, 0], ["Mg", "4c", 0.2454, 0.2454, 0.375], ["Mo", "4b", 0.5, 0.2465, 0], ["O", "8d", 0.0226, 0.2581, 0.7582], ["O", "8d", 0.2545, 0.4842, 0.9939]], "relaxed_in": "r²SCAN+U (U = 2.7 eV on Mo)", "starting_structure": "a calculated one from the Alexandria database"}, "ground_state": {"method": "r²SCAN+U", "program": "our DFT code", "energy_above_hull_meV_per_atom": 30, "magnetic_order": "antiferromagnetic"}, "notes_on_the_results": {"notes": ["The remaining notes are on the crystal's structure and ground state.", "The electrons with a U may settle in several states, and this is the lowest that a search found in this cell.", "A U works against bonds between atoms of Mo or W, and favours moments in their place: in our tests with r²SCAN, it removed the pairs of MoO₂'s measured structure, and took the real La₂Mo₂O₇ from 9 to 67 meV per atom above the hull. Here such atoms have moments and lie near enough to bond, so those moments, the structure and any gap may be false, and the crystal may seem more stable than it is."]}, "run_times": {"this_property": ["Our DFT code, r²SCAN+U single point with density of states (56 atoms, 3×3×3 k-mesh, 7×7×7 k-mesh for the density of states, spin-polarised): 3.3 min on 16 vCPUs (AMD EPYC)."]}}